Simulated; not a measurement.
{"formula": "Ba6BiSb2Br3", "space_group": "C2/m", "property": "electric field gradients and quadrupole couplings", "method": {"name": "r²SCAN+rVV10", "program": "dft", "known_error": "In our tests on 74 crystals, 83 quadrupole couplings of various elements lay typically 10% from the measured ones, and within 25% four times in five, though small ones can be far off."}, "notes": ["The gradients are for atoms at rest. Vzz is the tensor's principal value of largest size. A coupling is the size of eQVzz/h, for the isotope's tabulated quadrupole moment Q (Stone, IAEA, INDC(NDS)-0833, 2021, and for Bi arXiv:2503.19488). A site's number counts its element's sites in the structure's order. The gradients are calculated with harder PAW data than usual, which can change the gradients at elements other than Bi by about a tenth.", "Spin–orbit coupling is left out, which can move the gradients at and beside Bi and Sb. In our tests it moved some heavy elements' by next to nothing, and Bi's in Bi₂Se₃ by over half.", "The remaining notes are on the crystal's structure and ground state.", "The ground state's two gaps alone don't show whether spin–orbit coupling has inverted the bands.", "Without spin–orbit coupling, the gap in r²SCAN+rVV10 of a compound of Pb, Bi or Po can be far wider than the real one, as it is in PbTe and Bi₂Te₃.", "With spin–orbit coupling a gap in r²SCAN+rVV10 is usually too narrow, unless the bands are inverted, so it needn't be nearer the real one than the gap without."], "structure": {"cell": {"a": 21.083, "b": 5.023, "c": 9.603, "beta": 99.42}, "sites": [["Ba", "4i", 0.1648, 0, 0.0932], ["Ba", "4i", 0.1699, 0, 0.5765], ["Ba", "4i", 0.4969, 0, 0.7543], ["Bi", "2a", 0, 0, 0], ["Sb", "4i", 0.3334, 0, 0.6653], ["Br", "2c", 0, 0, 0.5], ["Br", "4i", 0.333, 0, 0.1659]], "relaxed_in": "r²SCAN+rVV10", "starting_structure": "a calculated one from the Alexandria database"}, "values": {"sites": {"Ba1": {"Vzz_1e21_V_per_m2": 5.43, "asymmetry": 0.03, "isotope": "137Ba", "quadrupole_coupling_size_MHz": 31.0, "highest_NQR_line_MHz": 15.5}, "Ba2": {"Vzz_1e21_V_per_m2": 5.54, "asymmetry": 0.04, "isotope": "137Ba", "quadrupole_coupling_size_MHz": 31.6, "highest_NQR_line_MHz": 15.8}, "Ba3": {"Vzz_1e21_V_per_m2": 5.41, "asymmetry": 0.06, "isotope": "137Ba", "quadrupole_coupling_size_MHz": 30.9, "highest_NQR_line_MHz": 15.5}, "Bi": {"Vzz_1e21_V_per_m2": 14.2, "asymmetry": 0.02, "Vzz_axis": "at 58° to its shortest bond (to Ba)", "isotope": "209Bi", "quadrupole_coupling_size_MHz": 145, "highest_NQR_line_MHz": 24.1}, "Sb": {"Vzz_1e21_V_per_m2": 6.04, "asymmetry": 0.02, "isotope": "121Sb", "quadrupole_coupling_size_MHz": 79.3, "highest_NQR_line_MHz": 23.8}, "Br1": {"Vzz_1e21_V_per_m2": -5.14, "asymmetry": 0.04, "isotope": "79Br", "quadrupole_coupling_size_MHz": 38.4, "highest_NQR_line_MHz": 19.2}, "Br2": {"Vzz_1e21_V_per_m2": -5.16, "asymmetry": 0.02, "isotope": "79Br", "quadrupole_coupling_size_MHz": 38.5, "highest_NQR_line_MHz": 19.3}}}, "ground_state": {"method": "r²SCAN+rVV10", "program": "dft", "energy_above_hull_meV_per_atom": 36, "magnetic_order": "none"}, "notes_on_the_results": {"notes": ["By Löwdin's projections, Bi's p orbital along the axis of Vzz holds 1.34 electrons, and the two across it 1.33 each on average. These counts move charge from anions to cations, so they compare only between sites with like neighbours, and to about 0.03 electron. In our tests an imbalance of under 0.2 electron followed the gradient poorly."]}, "run_times": {"this_property": ["r²SCAN+rVV10 single point with electric field gradients (12 atoms, 80 k-points, 800 eV cutoff): 78 s on 16 vCPUs (Intel Xeon).", "r²SCAN+rVV10 single point (12 atoms, 80 k-points): 23 s on 16 vCPUs (Intel Xeon).", "Together these used 27 vCPU-minutes."]}}